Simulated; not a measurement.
{"formula": "NaNd(SO4)2", "space_group": "P-1", "property": "large polarons", "method": {"name": "r²SCAN, by Fröhlich's model and Feynman's solution of it, from the band masses, the Born charges and the vibrations at Γ", "program": "our DFT code", "known_error": "In our tests on six simple semiconductors and halides, the electrons' coupling lay within 20% of the value that follows from measurements in five (listed by Devreese, arXiv:cond-mat/0004497) and was half of it in CuCl (whose measured phonon we took from memory), and holes, edges of d or f bands and compounds of Pb, Bi or Po weren't tested; none of those tests used our PAW files with 4f in the core."}, "notes": ["With 4f held in the core, the band edges are those of the other electrons, and the real crystal may have a 4f level between them.", "Masses are in electron masses, at the polar phonons' energy from each band edge, and α is the Fröhlich coupling. The model leaves out short-range forces, which can trap a carrier whatever its α.", "Here k is in the reciprocal vectors of the cell that is given.", "The remaining notes are on the crystal's structure and ground state.", "Nd is calculated as trivalent, with its 4f electrons held in the core, so their moment and levels are left out. Its PAW file is pslibrary's, regenerated with an added f projector that was set by agreement with VASP.", "The gap in r²SCAN is usually too narrow, but the 4f levels that are left out, above all Pr's and Tb's, can really lie inside a wide gap, and make the real one narrower still."], "structure": {"cell": {"a": 6.313, "b": 6.952, "c": 7.123, "alpha": 99.05, "beta": 96.35, "gamma": 90.7}, "sites": [["Na", "2i", 0.0595, 0.193, 0.2876], ["Nd", "2i", 0.3618, 0.6947, 0.2048], ["S", "2i", 0.1323, 0.3177, 0.7856], ["S", "2i", 0.4361, 0.7873, 0.7144], ["O", "2i", 0.0023, 0.1608, 0.8406], ["O", "2i", 0.0175, 0.5268, 0.2494], ["O", "2i", 0.247, 0.2458, 0.621], ["O", "2i", 0.2856, 0.7927, 0.5404], ["O", "2i", 0.3026, 0.393, 0.9445], ["O", "2i", 0.3115, 0.794, 0.879], ["O", "2i", 0.4108, 0.0446, 0.2535], ["O", "2i", 0.4399, 0.391, 0.3126]], "relaxed_in": "r²SCAN", "starting_structure": "a measured one from the Crystallography Open Database"}, "values": {"electron_frohlich_coupling": 6.03, "electron_polaron_binding_meV": null, "electron_polaron_mass_m_e": null, "hole_frohlich_coupling": 10.4, "hole_polaron_binding_meV": null, "hole_polaron_mass_m_e": null, "mean_longitudinal_polar_phonon_meV": 52}, "ground_state": {"method": "r²SCAN", "program": "our DFT code", "energy_above_hull_meV_per_atom": 0, "magnetic_order_without_4f_moments": "none"}, "notes_on_the_results": {"notes": ["ε∞ is 2.70 and ε₀ is 7.68, and 1/ε∞ − 1/ε₀, as a mean over directions, is 0.240. The longitudinal polar modes that screen most lie between 26 and 152 meV. One mean stands for them only roughly.", "Electrons, at the zone-boundary point k = (0, 0.5, −0.5): the conductivity mass is 2.2, and α uses ⟨√m⟩² = 2.1. Summed over the polar modes, α is 6.03, and with a mean phonon of 52 meV the length √(ħ/2mω) is 5.9 Å. The polaron is bound by 349 meV, and its mass is 16. The polaron's binding and mass count as no value, since so strongly coupled a carrier may well trap itself and hop, which a large polaron's model doesn't describe.", "Holes, at the zone-boundary point k = (0.5, −0.5, 0): the conductivity mass is 6.9, and α uses ⟨√m⟩² = 6.5. Summed over the polar modes, α is 10.44, and with a mean phonon of 52 meV the length √(ħ/2mω) is 3.3 Å. The polaron is bound by 757 meV, and its mass is 1400. With the band's anisotropy, the coupling adds to the polaron's mass, to first order, as α = 13.27 would in a round band. By direction and band, the masses run from about 2.6 to 21 or more, so one mass stands for them only roughly. The polaron's binding and mass count as no value, since so strongly coupled a carrier may well trap itself and hop, which a large polaron's model doesn't describe. Many carriers would lie further from the edge than the band was followed, so the conductivity mass and the polaron's mass are rough.", "Each band within 0.12 eV of an edge is calculated out to 0.4 Å⁻¹ from it, and interpolated smoothly between the calculated directions. The conductivity mass is from the carriers' mean squared speed in those bands, by Boltzmann's weights. Their kT is set to two fifths of the phonons' energy, so that a parabolic band's current would be carried at that energy.", "For the coupling and the range of masses, a band is taken as a parabola in each direction, which understates α and the polaron's mass where it flattens further out. Where it doesn't reach the phonons' energy, the parabola is fitted where it comes nearest to that, and is rough. In the coupling, a split-off band counts by its Boltzmann factor at 300 K, or is left out if it's over 0.04 eV away and flat in some direction. A polaron's mass is the conductivity mass times the factor that Feynman's whole solution gives for the ellipsoid that best fits its band."]}, "run_times": {"this_property": ["Our DFT code, r²SCAN DFPT Γ-point phonons, permittivity and Born charges with their ground state (24 atoms, 36 k-points): 24 min on 16 vCPUs (Intel Xeon).", "Our DFT code, r²SCAN single point with band energies, 2 runs (24 atoms, 36 k-points, bands at 189 k-points): 23 to 27 s each on 16 vCPUs (Intel Xeon).", "Together these used 6.7 vCPU-hours."]}}